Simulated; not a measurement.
{"formula": "CsIn3Cl8", "space_group": "P-3m1", "property": "orbital make-up of the electronic states", "method": {"name": "r²SCAN+rVV10, with Löwdin's projections of the states", "program": "our DFT code", "known_error": "In our tests on 61 crystals, our DFT code and VASP agreed within 0.05 eV on a centre and 1 point on a share nine times in ten, but another choice of orbitals often changes a share by 10 to 60% of itself, and typically moves a centre by 0.1 eV, or by 0.3 for an early metal's d and 0.7 for a metal's p."}, "notes": ["Our DFT code projects the states on free atoms' orbitals, made orthogonal by Löwdin's method, and our own script averages over energy, so counts and shares are approximate.", "A shell's centre is the mean energy of the middle 80% of its filled states, over all its element's atoms, and its marks are the means around their 10% and 90% points. Its count includes its share of the bonds, so a formally empty shell has one too.", "Energies are from the valence-band top, and states are counted down to −17 eV. A shell may have gaps between its marks, so its centre is a mean and needn't be a level. Weight in a distant band can pull a mark far out, and the centre too.", "The shares of the highest filled and the lowest empty state are means over any states that are degenerate with them. Those within 0.3 eV can differ, since a flatter band nearby can outweigh that state.", "The rest of the states lies in shells that aren't named, such as most elements' outer s, or in no orbital, as between the atoms. Most metals' empty p shells aren't projected on, so their neighbours' counts and shares take in part of that weight.", "The empty d shell of Cs isn't projected on, so the other atoms' shares take in part of that weight.", "These states are calculated without spin–orbit coupling, which would split Cs 5p and In 5p.", "The remaining notes are on the crystal's structure and ground state.", "The gap of a halide in r²SCAN+rVV10 is typically 25 to 35% too narrow, by our tests."], "structure": {"cell": {"a": 7.48, "c": 10.205}, "sites": [["Cs", "1a", 0, 0, 0], ["In", "1b", 0, 0, 0.5], ["In", "2d", "1/3", "2/3", 0.1919], ["Cl", "2d", "1/3", "2/3", 0.9604], ["Cl", "6i", 0.1618, 0.8382, 0.2747]], "relaxed_in": "r²SCAN+rVV10", "starting_structure": "a calculated one from the Alexandria database"}, "values": {"filled_shells": {"Cs 5p": {"electrons_per_atom": 6.0, "centre_eV": -6.65, "lower_mark_eV": -6.7, "upper_mark_eV": -6.5}, "In 5s": {"electrons_per_atom": 1.2, "centre_eV": -3.59, "lower_mark_eV": -11.3, "upper_mark_eV": -0.1}, "In 5p": {"electrons_per_atom": 1.1, "centre_eV": null, "lower_mark_eV": null, "upper_mark_eV": -2.0}, "Cl 3p": {"electrons_per_atom": 5.5, "centre_eV": -1.97, "lower_mark_eV": -3.8, "upper_mark_eV": -1.3}}, "shares_within_0.3_eV_of_the_valence_band_top_percent": {"In 5s": 54, "Cl 3p": 39, "In 5p": 2, "the rest": 4}, "shares_within_0.3_eV_of_the_conduction_band_bottom_percent": {"In 5s": 41, "In 5p": 22, "Cl 3p": 20, "the rest": 16}, "shares_of_the_highest_filled_state_percent": {"In 5s": 55, "Cl 3p": 39, "In 5p": 3, "the rest": 4}, "shares_of_the_lowest_empty_state_percent": {"In 5s": 40, "In 5p": 23, "Cl 3p": 18, "the rest": 19}}, "ground_state": {"method": "r²SCAN+rVV10", "program": "our DFT code", "energy_above_hull_meV_per_atom": 122, "magnetic_order": "none"}, "notes_on_the_results": {"notes": ["Part of In 5p lies far down, among the s bands, which pull its lower mark down to −15.1 eV, and can pull its centre too, which comes out at −6.46 eV, so neither is given as a value.", "The highest energy at which Cs 5p holds most of the states is −6.63 eV, and the next band begins 1.00 eV above that."]}, "run_times": {"this_property": ["Our DFT code, r²SCAN+rVV10 single point with density of states (12 atoms, 48 k-points, 486-point k-mesh for the density of states): 26 s on 16 vCPUs (Intel Xeon)."]}}